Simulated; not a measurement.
{"formula": "ScTiFe4", "space_group": "F-43m", "property": "pair of antisites", "of": {"defect": "Sc and Ti on each other's sites", "charge": 0}, "method": {"name": "r²SCAN supercell, relaxed in a fixed cell", "program": "dft", "known_error": "It wasn't checked against measurement; in our tests larger cells changed it by up to 0.52 eV, and may change it by more where the two atoms aren't neighbours or leave their sites."}, "notes": ["Two nearby atoms of unlike elements, from among Fe, Sc and Ti, were exchanged in a ferrimagnetic supercell of 48 atoms that repeats every 9.8 Å, and all atoms were relaxed in the fixed cell.", "The remaining notes are on the crystal's structure and ground state.", "r²SCAN can give a metal moments that are too large, or that the real one lacks, and can choose the wrong order."], "values": {"energy_to_exchange_two_nearby_atoms_eV": 0.08}, "structure": {"cell": {"a": 6.947}, "sites": [["Sc", "4a", 0, 0, 0], ["Ti", "4c", 0.25, 0.25, 0.25], ["Fe", "16e", 0.6251, 0.6251, 0.6251]], "relaxed_in": "r²SCAN", "starting_structure": "a calculated one from the Alexandria database"}, "ground_state": {"method": "r²SCAN", "program": "dft", "energy_above_hull_meV_per_atom": 0, "magnetic_order": "ferrimagnetic"}, "notes_on_the_results": {"notes": ["The cheapest pair is Sc–Ti (3.01 Å), whose exchange takes 0.08 eV.", "The mean distance to the atoms that were nearest to each site goes from 2.91 to 2.90 Å with Ti on Sc's site (3 Ti, 1 Sc and 12 Fe, which end at 2.85 to 3.01 Å) and from 2.91 to 2.93 Å with Sc on Ti's site (1 Ti, 3 Sc and 12 Fe).", "The exchanged atoms' moments: Ti −1.3 μB, against −1.4 on its own site; Sc −0.6 μB, against −0.6 on its own site. Each is counted in a sphere whose size follows the atom's shortest bond, so part of a change can come from that.", "A learned potential (PET-OMat) gave DFT its first guess, and found no other low minimum by pushing the atoms around this pair, leaving aside any in which it goes back. Further pairs were relaxed only with that potential, which puts Fe–Ti (2.88 Å) and Fe–Sc (2.88 Å) higher, though it can misrank them."]}, "run_times": {"this_property": ["The learned potential PET-OMat, relaxations of a supercell with an antisite pair (48 atoms, 3 defect positions): 19 s on 16 vCPUs (AMD EPYC).", "r²SCAN relaxation in a fixed cell, 2 runs (48 atoms, 3×3×3 k-mesh, spin-polarised): 35 s (3 steps) and 48 s (4 steps) on 16 vCPUs (AMD EPYC).", "r²SCAN single point, 3 runs (48 atoms, spin-polarised): from 32 s (3×3×3 k-mesh) to 1.9 min (6×6×6 k-mesh) on 16 vCPUs (AMD EPYC), summing to 3.0 min.", "r²SCAN single point, 2 runs (6 atoms, spin-polarised): 10 s (6×6×6 k-mesh) and 24 s (12×12×12 k-mesh) on 4 vCPUs (Intel Xeon).", "Together these used 78 vCPU-minutes.", "Its runs, timed or not, include those on the perfect crystal."]}}